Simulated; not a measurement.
{"formula": "KTlGa2Br8", "space_group": "R-3", "property": "spin–orbit splittings at the band edges", "method": {"name": "r²SCAN with spin–orbit coupling", "program": "dft", "known_error": "In our tests on 11 semiconductors with no atom heavier than tellurium, r²SCAN's split-off energies were typically 5% under the measured ones (in Carrier and Wei, arXiv:cond-mat/0403409), while its gaps are usually too narrow, and its spin splittings have had only one test against measurement (Sakano et al., arXiv:1205.3005)."}, "notes": ["The bands, and so the gap, were made self-consistent with spin–orbit coupling, with no atom moved.", "The crystal has an inversion, which with time reversal keeps every level twofold, so no band's spins are split.", "Coordinates of k are in the reciprocal axes of the conventional cell.", "The remaining notes are on the crystal's structure and ground state.", "Without spin–orbit coupling, the gap in r²SCAN+rVV10 of a halide of Tl or Pb is typically about 10% too narrow.", "With spin–orbit coupling a gap in r²SCAN+rVV10 is usually too narrow, so it needn't be nearer the real one than the gap without."], "structure": {"cell": {"a": 6.963, "c": 28.502}, "sites": [["K", "3a", 0, 0, 0], ["Tl", "3b", 0, 0, 0.5], ["Ga", "6c", 0, 0, 0.2409], ["Br", "6c", 0, 0, 0.1595], ["Br", "18f", 0.0106, 0.3977, 0.065]], "relaxed_in": "r²SCAN+rVV10", "starting_structure": "a calculated one from the Alexandria database"}, "values": {"r²SCAN_gap_without_the_coupling_eV": 4.2, "r²SCAN_gap_with_the_coupling_eV": 4.05, "valence_top_at": "Γ", "conduction_bottom_at": "near k = (0, 0, 0.5)", "valence_spin_splitting_meV": 0, "valence_spin_splitting_coefficient_α_eV_Å": 0, "conduction_spin_splitting_meV": 0, "conduction_spin_splitting_coefficient_α_eV_Å": 0}, "ground_state": {"method": "r²SCAN+rVV10", "program": "dft", "energy_above_hull_meV_per_atom": 17, "magnetic_order": "none"}, "notes_on_the_results": {"notes": ["Without the coupling, neither edge is a threefold level that lies clear of the other bands, so no split-off energy is given."]}, "run_times": {"this_property": ["r²SCAN single point, 2 runs (12 atoms): 8 s (25 k-points) and 17 s (108 k-points) on 4 vCPUs (Intel Xeon).", "r²SCAN single point with band energies (12 atoms, 25 k-points, bands at 50 k-points): 4 s on 16 vCPUs (AMD EPYC).", "r²SCAN single point with band energies (12 atoms, 25 k-points, bands at 3 k-points): 19 s on 4 vCPUs (Intel Xeon).", "r²SCAN+SOC single point with band energies (12 atoms, 25 k-points, with a search for the band edges over many further k-points): 10 s on 16 vCPUs (Intel Xeon).", "Together these used 6.7 vCPU-minutes."]}}